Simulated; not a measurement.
{"material": "amorphous Hf₀.₈P₀.₂O₂.₁ on GaN", "family": "amorphous insulators on GaN and silicon carbide", "design": {"channel": "GaN", "host": "Hf", "guest": "P", "share": 0.2, "nitrogen": 0}, "what": "one periodic stack of amorphous Hf₀.₈P₀.₂O₂.₁ and GaN(0001), with two interfaces", "formula": "Ga120Hf24H18N120O72P6", "method": "Quenched from the melt with the learned potential PET-MAD, and partly relaxed in r²SCAN with the channel's inner planes held. The barriers use this stack's line-up, HSE06 edges for the channel, and dielectric-dependent PBE0 edges for the vibrating glass. The channel is two mirrored halves, whose backs are capped with hydrogen and face each other across a gap.", "check_against_measurements": {"summary": "Barriers for holes were compared with 18 photoemission values from three groups, mostly of simple oxides on GaN. A change of insulator within one group's values was 0.63 eV off, against 1.03 eV for predicting no change, but among the metal oxides alone it was hardly better than predicting no change. Barriers for electrons failed the same check (1.6 eV off, no better than no change), and oxynitrides, the interface's own dipole and the other properties are unchecked.", "properties": {"barrier for holes": {"bar": "missed, with an error in a change of 0.63 eV, where 0.5 was allowed and predicting no change gives 1.03", "least_change_taken_as_resolved": "0.65 eV"}}, "failed": {"barrier for electrons": "an error in a change of 1.63 eV, against a bar of 0.50 and 1.60 for predicting no change"}}, "known_limit": "Against 12 measured cases on GaN and SiC, ten of this method's conduction edges were within about 0.8 eV, as often high as low. MgO's was about 3 eV too low, and that of an oxide of Al and Ti 1.5 eV too high. So a change in the barrier for electrons between insulators was no better than predicting none.", "caveats": ["By our own rule, a cell is partly crystallised if its cations' strongest Bragg peak is over half a perfect crystal's. Glassy ones have 0.15 to 0.4 of it, and some lie between.", "The hybrid's gaps of these glasses can miss those of real films by about 2 eV either way. Silica's is 9.9 eV against a measured 8.9 (Afanas'ev and Stesmans, 2000), and MgO's barriers on GaN are 2.3 eV for holes and 0.1 for electrons, against a measured 1.2 and 2.8 (Supardan and colleagues, 2019)."], "against_photoemission": "This very pair wasn't compared. In the check's HfO₂ on GaN, the barrier for holes is 0.31 eV above the median of 2 series of measurements (whose values span 1.3 eV). This design may miss by another amount.", "quench_ps": 13.8, "partly_crystallised": false, "strongest_bragg_peak_of_the_cations": 0.495, "barriers_ev": {"electrons": 2.089, "holes": 1.714}, "r2scan_gap_at_one_k_point_ev": 2.391, "largest_force_left_ev_angstrom": 0.119, "structure_from_learned_potential": {"lattice_angstrom": [[9.567, 5.524, 0.0], [-9.567, 5.524, 0.0], [0.0, 0.0, 43.965]], "sites_fractional": [["Ga", 0.0043, 0.5024, 0.6379], ["Ga", 0.1702, 0.8332, 0.637], ["Ga", 0.003, 0.0, 0.6369], ["Ga", 0.17, 0.3318, 0.6378], ["Ga", 0.3343, 0.664, 0.6373], ["Ga", 0.3337, 0.165, 0.6366], ["Ga", 0.5043, 0.5006, 0.6395], ["Ga", 0.6629, 0.8304, 0.6392], ["Ga", 0.5004, 0.9993, 0.6382], ["Ga", 0.6712, 0.3336, 0.6394], ["Ga", 0.8406, 0.6684, 0.6397], ["Ga", 0.8322, 0.1647, 0.6381], ["N", 0.1694, 0.665, 0.6227], ["N", 0.3355, 0.0003, 0.6233], ["N", 0.1677, 0.1661, 0.622], ["N", 0.3366, 0.4956, 0.6234], ["N", 0.4999, 0.8323, 0.6231], ["N", 0.5034, 0.3334, 0.625], ["N", 0.6717, 0.6678, 0.6249], ["N", 0.8327, 0.9973, 0.6248], ["N", 0.6681, 0.168, 0.6235], ["N", 0.8362, 0.5007, 0.6237], ["N", 0.0018, 0.8337, 0.6235], ["N", 0.0018, 0.332, 0.6248], ["Ga", 0.1671, 0.6663, 0.5788], ["Ga", 0.3339, 1.0, 0.579], ["Ga", 0.1668, 0.1669, 0.5784], ["Ga", 0.334, 0.4992, 0.5792], ["Ga", 0.5001, 0.8333, 0.5791], ["Ga", 0.5011, 0.334, 0.5797], ["Ga", 0.6677, 0.667, 0.58], ["Ga", 0.8328, 0.9993, 0.5796], ["Ga", 0.6665, 0.1671, 0.5793], ["Ga", 0.8336, 0.5002, 0.5795], ["Ga", 0.9998, 0.833, 0.5792], ["Ga", 0.0001, 0.3332, 0.5796], ["N", 0.0, 0.5, 0.5646], ["N", 0.1667, 0.8333, 0.5646], ["N", 0.0, 0.0, 0.5646], ["N", 0.1667, 0.3333, 0.5646], ["N", 0.3333, 0.6667, 0.5646], ["N", 0.3333, 0.1667, 0.5646], ["N", 0.5, 0.5, 0.5646], ["N", 0.6667, 0.8333, 0.5646], ["N", 0.5, 0.0, 0.5646], ["N", 0.6667, 0.3333, 0.5646], ["N", 0.8333, 0.6667, 0.5646], ["N", 0.8333, 0.1667, 0.5646], ["Ga", 0.0, 0.5, 0.52], ["Ga", 0.1667, 0.8333, 0.52], ["Ga", 0.0, 0.0, 0.52], ["Ga", 0.1667, 0.3333, 0.52], ["Ga", 0.3333, 0.6667, 0.52], ["Ga", 0.3333, 0.1667, 0.52], ["Ga", 0.5, 0.5, 0.52], ["Ga", 0.6667, 0.8333, 0.52], ["Ga", 0.5, 0.0, 0.52], ["Ga", 0.6667, 0.3333, 0.52], ["Ga", 0.8333, 0.6667, 0.52], ["Ga", 0.8333, 0.1667, 0.52], ["N", 0.1667, 0.6667, 0.5055], ["N", 0.3333, 1.0, 0.5055], ["N", 0.1667, 0.1667, 0.5055], ["N", 0.3333, 0.5, 0.5055], ["N", 0.5, 0.8333, 0.5055], ["N", 0.5, 0.3333, 0.5055], ["N", 0.6667, 0.6667, 0.5055], ["N", 0.8333, 1.0, 0.5055], ["N", 0.6667, 0.1667, 0.5055], ["N", 0.8333, 0.5, 0.5055], ["N", 0.0, 0.8333, 0.5055], ["N", 1.0, 0.3333, 0.5055], ["Ga", 0.1667, 0.6667, 0.461], ["Ga", 0.3333, 1.0, 0.461], ["Ga", 0.1667, 0.1667, 0.461], ["Ga", 0.3333, 0.5, 0.461], ["Ga", 0.5, 0.8333, 0.461], ["Ga", 0.5, 0.3333, 0.461], ["Ga", 0.6667, 0.6667, 0.461], ["Ga", 0.8333, 1.0, 0.461], ["Ga", 0.6667, 0.1667, 0.461], ["Ga", 0.8333, 0.5, 0.461], ["Ga", 0.0, 0.8333, 0.461], ["Ga", 1.0, 0.3333, 0.461], ["N", 0.0, 0.5, 0.4464], ["N", 0.1667, 0.8333, 0.4464], ["N", 0.0, 0.0, 0.4464], ["N", 0.1667, 0.3333, 0.4464], ["N", 0.3333, 0.6667, 0.4464], ["N", 0.3333, 0.1667, 0.4464], ["N", 0.5, 0.5, 0.4464], ["N", 0.6667, 0.8333, 0.4464], ["N", 0.5, 0.0, 0.4464], ["N", 0.6667, 0.3333, 0.4464], ["N", 0.8333, 0.6667, 0.4464], ["N", 0.8333, 0.1667, 0.4464], ["Ga", 0.0, 0.5, 0.4019], ["Ga", 0.1667, 0.8333, 0.4019], ["Ga", 0.0, 0.0, 0.4019], ["Ga", 0.1667, 0.3333, 0.4019], ["Ga", 0.3333, 0.6667, 0.4019], ["Ga", 0.3333, 0.1667, 0.4019], ["Ga", 0.5, 0.5, 0.4019], ["Ga", 0.6667, 0.8333, 0.4019], ["Ga", 0.5, 0.0, 0.4019], ["Ga", 0.6667, 0.3333, 0.4019], ["Ga", 0.8333, 0.6667, 0.4019], ["Ga", 0.8333, 0.1667, 0.4019], ["N", 0.1667, 0.6667, 0.3873], ["N", 0.3333, 1.0, 0.3873], ["N", 0.1667, 0.1667, 0.3873], ["N", 0.3333, 0.5, 0.3873], ["N", 0.5, 0.8333, 0.3873], ["N", 0.5, 0.3333, 0.3873], ["N", 0.6667, 0.6667, 0.3873], ["N", 0.8333, 1.0, 0.3873], ["N", 0.6667, 0.1667, 0.3873], ["N", 0.8333, 0.5, 0.3873], ["N", 0.0, 0.8333, 0.3873], ["N", 1.0, 0.3333, 0.3873], ["H", 0.3333, 1.0, 0.3641], ["H", 0.1667, 0.1667, 0.3641], ["H", 0.3333, 0.5, 0.3641], ["H", 0.5, 0.8333, 0.3641], ["H", 0.6667, 0.6667, 0.3641], ["H", 0.6667, 0.1667, 0.3641], ["H", 0.8333, 0.5, 0.3641], ["H", 0.0, 0.8333, 0.3641], ["H", 1.0, 0.3333, 0.3641], ["Ga", 0.997, 0.497, 0.0012], ["Ga", 0.1635, 0.8328, 0.9987], ["Ga", 0.0009, 0.0012, 0.9983], ["Ga", 0.165, 0.3316, 0.9995], ["Ga", 0.3302, 0.6633, 0.9988], ["Ga", 0.3324, 0.1671, 0.001], ["Ga", 0.4965, 0.4993, 0.0004], ["Ga", 0.665, 0.8348, 0.0018], ["Ga", 0.4986, 0.9987, 0.9983], ["Ga", 0.6611, 0.3325, 0.9998], ["Ga", 0.829, 0.6673, 0.0002], ["Ga", 0.8308, 0.1666, 0.001], ["N", 0.1634, 0.6669, 0.0138], ["N", 0.3315, 0.9968, 0.0136], ["N", 0.164, 0.1651, 0.0144], ["N", 0.3309, 0.4986, 0.0148], ["N", 0.4954, 0.8321, 0.0138], ["N", 0.4972, 0.3325, 0.0152], ["N", 0.6648, 0.6667, 0.0151], ["N", 0.8361, 0.0025, 0.0147], ["N", 0.6606, 0.1651, 0.0145], ["N", 0.8307, 0.5007, 0.0139], ["N", 0.9973, 0.833, 0.0139], ["N", 0.9987, 0.3332, 0.0152], ["Ga", 0.1667, 0.6672, 0.0585], ["Ga", 0.3334, 0.9993, 0.0584], ["Ga", 0.1659, 0.1665, 0.0587], ["Ga", 0.333, 0.4999, 0.0588], ["Ga", 0.4988, 0.8332, 0.0585], ["Ga", 0.4998, 0.3333, 0.0591], ["Ga", 0.6665, 0.6664, 0.0592], ["Ga", 0.8348, 0.0007, 0.0589], ["Ga", 0.6653, 0.1661, 0.0587], ["Ga", 0.833, 0.5001, 0.0588], ["Ga", 0.9999, 0.8337, 0.0585], ["Ga", 0.0003, 0.3333, 0.0592], ["N", 0.0, 0.5, 0.0736], ["N", 0.1667, 0.8333, 0.0736], ["N", 0.0, 0.0, 0.0736], ["N", 0.1667, 0.3333, 0.0736], ["N", 0.3333, 0.6667, 0.0736], ["N", 0.3333, 0.1667, 0.0736], ["N", 0.5, 0.5, 0.0736], ["N", 0.6667, 0.8333, 0.0736], ["N", 0.5, 0.0, 0.0736], ["N", 0.6667, 0.3333, 0.0736], ["N", 0.8333, 0.6667, 0.0736], ["N", 0.8333, 0.1667, 0.0736], ["Ga", 0.0, 0.5, 0.1181], ["Ga", 0.1667, 0.8333, 0.1181], ["Ga", 0.0, 0.0, 0.1181], ["Ga", 0.1667, 0.3333, 0.1181], ["Ga", 0.3333, 0.6667, 0.1181], ["Ga", 0.3333, 0.1667, 0.1181], ["Ga", 0.5, 0.5, 0.1181], ["Ga", 0.6667, 0.8333, 0.1181], ["Ga", 0.5, 0.0, 0.1181], ["Ga", 0.6667, 0.3333, 0.1181], ["Ga", 0.8333, 0.6667, 0.1181], ["Ga", 0.8333, 0.1667, 0.1181], ["N", 0.1667, 0.6667, 0.1327], ["N", 0.3333, 1.0, 0.1327], ["N", 0.1667, 0.1667, 0.1327], ["N", 0.3333, 0.5, 0.1327], ["N", 0.5, 0.8333, 0.1327], ["N", 0.5, 0.3333, 0.1327], ["N", 0.6667, 0.6667, 0.1327], ["N", 0.8333, 1.0, 0.1327], ["N", 0.6667, 0.1667, 0.1327], ["N", 0.8333, 0.5, 0.1327], ["N", 0.0, 0.8333, 0.1327], ["N", 1.0, 0.3333, 0.1327], ["Ga", 0.1667, 0.6667, 0.1772], ["Ga", 0.3333, 1.0, 0.1772], ["Ga", 0.1667, 0.1667, 0.1772], ["Ga", 0.3333, 0.5, 0.1772], ["Ga", 0.5, 0.8333, 0.1772], ["Ga", 0.5, 0.3333, 0.1772], ["Ga", 0.6667, 0.6667, 0.1772], ["Ga", 0.8333, 1.0, 0.1772], ["Ga", 0.6667, 0.1667, 0.1772], ["Ga", 0.8333, 0.5, 0.1772], ["Ga", 0.0, 0.8333, 0.1772], ["Ga", 1.0, 0.3333, 0.1772], ["N", 0.0, 0.5, 0.1918], ["N", 0.1667, 0.8333, 0.1918], ["N", 0.0, 0.0, 0.1918], ["N", 0.1667, 0.3333, 0.1918], ["N", 0.3333, 0.6667, 0.1918], ["N", 0.3333, 0.1667, 0.1918], ["N", 0.5, 0.5, 0.1918], ["N", 0.6667, 0.8333, 0.1918], ["N", 0.5, 0.0, 0.1918], ["N", 0.6667, 0.3333, 0.1918], ["N", 0.8333, 0.6667, 0.1918], ["N", 0.8333, 0.1667, 0.1918], ["Ga", 0.0, 0.5, 0.2363], ["Ga", 0.1667, 0.8333, 0.2363], ["Ga", 0.0, 0.0, 0.2363], ["Ga", 0.1667, 0.3333, 0.2363], ["Ga", 0.3333, 0.6667, 0.2363], ["Ga", 0.3333, 0.1667, 0.2363], ["Ga", 0.5, 0.5, 0.2363], ["Ga", 0.6667, 0.8333, 0.2363], ["Ga", 0.5, 0.0, 0.2363], ["Ga", 0.6667, 0.3333, 0.2363], ["Ga", 0.8333, 0.6667, 0.2363], ["Ga", 0.8333, 0.1667, 0.2363], ["N", 0.1667, 0.6667, 0.2509], ["N", 0.3333, 1.0, 0.2509], ["N", 0.1667, 0.1667, 0.2509], ["N", 0.3333, 0.5, 0.2509], ["N", 0.5, 0.8333, 0.2509], ["N", 0.5, 0.3333, 0.2509], ["N", 0.6667, 0.6667, 0.2509], ["N", 0.8333, 1.0, 0.2509], ["N", 0.6667, 0.1667, 0.2509], ["N", 0.8333, 0.5, 0.2509], ["N", 0.0, 0.8333, 0.2509], ["N", 1.0, 0.3333, 0.2509], ["H", 0.3333, 1.0, 0.2741], ["H", 0.1667, 0.1667, 0.2741], ["H", 0.3333, 0.5, 0.2741], ["H", 0.5, 0.8333, 0.2741], ["H", 0.6667, 0.6667, 0.2741], ["H", 0.6667, 0.1667, 0.2741], ["H", 0.8333, 0.5, 0.2741], ["H", 0.0, 0.8333, 0.2741], ["H", 1.0, 0.3333, 0.2741], ["O", 0.6151, 0.1481, 0.9084], ["O", 0.317, 0.1486, 0.9598], ["O", 0.9891, 0.896, 0.8485], ["O", 0.6378, 0.8293, 0.6816], ["P", 0.5687, 0.3569, 0.7764], ["O", 0.1253, 0.6277, 0.9065], ["O", 0.2987, 0.6338, 0.9582], ["Hf", 0.0414, 0.6778, 0.7066], ["O", 0.5134, 0.4987, 0.9596], ["O", 0.5673, 0.9767, 0.7947], ["P", 0.4907, 0.9956, 0.9203], ["O", 0.8606, 0.5065, 0.7283], ["O", 0.4752, 0.5572, 0.8609], ["O", 0.0372, 0.0294, 0.6792], ["O", 0.0523, 0.4805, 0.8372], ["O", 0.6967, 0.8496, 0.845], ["O", 0.3814, 0.75, 0.849], ["Hf", 0.8614, 0.3392, 0.7077], ["O", 0.8659, 0.11, 0.7943], ["O", 0.8178, 0.4923, 0.9129], ["O", 0.71, 0.1643, 0.7344], ["Hf", 0.2572, 0.1876, 0.811], ["O", 0.3418, 0.6309, 0.6773], ["O", 0.688, 0.4794, 0.7939], ["O", 0.6848, 0.8534, 0.961], ["O", 0.9491, 0.8361, 0.7421], ["O", 0.2091, 0.851, 0.7413], ["O", 0.2994, 0.7607, 0.7814], ["O", 0.5034, 0.3565, 0.8989], ["O", 0.7179, 0.3546, 0.8482], ["Hf", 0.6376, 0.497, 0.9298], ["O", 0.0647, 0.0247, 0.7966], ["O", 0.4902, 0.0509, 0.8495], ["O", 0.3575, 0.999, 0.9103], ["O", 0.8711, 0.3436, 0.797], ["Hf", 0.6944, 0.5117, 0.7074], ["O", 0.0075, 0.9824, 0.9548], ["O", 0.6686, 0.3523, 0.9577], ["O", 0.8603, 0.6622, 0.6822], ["P", 0.1713, 0.1583, 0.6905], ["Hf", 0.9977, 0.1652, 0.8912], ["O", 0.2434, 0.4804, 0.8915], ["Hf", 0.0949, 0.8692, 0.7786], ["O", 0.1385, 0.8291, 0.9558], ["O", 0.1591, 0.3038, 0.7856], ["O", 0.9329, 0.1374, 0.848], ["O", 0.1482, 0.786, 0.8559], ["O", 0.1801, 0.6276, 0.7317], ["Hf", 0.1929, 0.6172, 0.8656], ["O", 0.3597, 0.508, 0.736], ["O", 0.193, 0.2931, 0.8416], ["O", 0.1717, 0.2956, 0.6806], ["Hf", 0.1796, 0.3436, 0.7412], ["O", 0.004, 0.5033, 0.6804], ["O", 0.1487, 0.3277, 0.9582], ["O", 0.8141, 0.1851, 0.9608], ["O", 0.5767, 0.3879, 0.7424], ["Hf", 0.5493, 0.2285, 0.8687], ["O", 0.4204, 0.3232, 0.7863], ["P", 0.8021, 0.8234, 0.7473], ["O", 0.8134, 0.1606, 0.6807], ["O", 0.4357, 0.8168, 0.7313], ["Hf", 0.3981, 0.9093, 0.8184], ["O", 0.5794, 0.2269, 0.7831], ["O", 0.1591, 0.8096, 0.6775], ["O", 0.0104, 0.81, 0.8995], ["Hf", 0.5603, 0.7501, 0.8755], ["Hf", 0.7975, 0.3028, 0.9319], ["O", 0.1788, 0.1669, 0.9011], ["Hf", 0.1944, 0.0235, 0.9313], ["O", 0.3037, 0.1618, 0.6787], ["Hf", 0.653, 0.9982, 0.7045], ["Hf", 0.8116, 0.8475, 0.9341], ["Hf", 0.3454, 0.37, 0.8751], ["Hf", 0.864, 0.9518, 0.8191], ["O", 0.51, 0.883, 0.9045], ["O", 0.9647, 0.3134, 0.9075], ["O", 0.5386, 0.5248, 0.6822], ["P", 0.009, 0.783, 0.8637], ["O", 0.3869, 0.2371, 0.8478], ["O", 0.5177, 0.0066, 0.6791], ["O", 0.8901, 0.6368, 0.8559], ["O", 0.8446, 0.9909, 0.9035], ["O", 0.0042, 0.3335, 0.7327], ["Hf", 0.1624, 0.4806, 0.9343], ["Hf", 0.991, 0.6545, 0.9319], ["O", 0.6886, 0.6836, 0.7324], ["O", 0.78, 0.9398, 0.7349], ["Hf", 0.7157, 0.1531, 0.7792], ["O", 0.6955, 0.3577, 0.6817], ["O", 0.9892, 0.4909, 0.9571], ["P", 0.2899, 0.7645, 0.7467], ["O", 0.4983, 0.9923, 0.9549], ["O", 0.6645, 0.687, 0.9071], ["O", 0.2785, 0.9987, 0.8027], ["Hf", 0.8564, 0.5019, 0.8189], ["O", 0.1749, 0.1669, 0.7255], ["Hf", 0.0174, 0.2943, 0.8162], ["O", 0.9901, 0.689, 0.7968], ["O", 0.828, 0.6739, 0.9554], ["O", 0.7873, 0.8198, 0.7826], ["Hf", 0.4766, 0.6491, 0.7059]]}, "structure_after_r2scan": {"lattice_angstrom": [[9.567, 5.524, 0.0], [-9.567, 5.524, 0.0], [0.0, 0.0, 43.965]], "sites_fractional": [["Ga", 0.0036, 0.5045, 0.6387], ["Ga", 0.1685, 0.8333, 0.6375], ["Ga", 0.0024, 0.0006, 0.6369], ["Ga", 0.1699, 0.3327, 0.6379], ["Ga", 0.3332, 0.6648, 0.6372], ["Ga", 0.3335, 0.1655, 0.6369], ["Ga", 0.5026, 0.5012, 0.6396], ["Ga", 0.6618, 0.8302, 0.6393], ["Ga", 0.5018, 0.0, 0.6388], ["Ga", 0.6705, 0.3343, 0.6395], ["Ga", 0.8379, 0.6683, 0.6397], ["Ga", 0.8343, 0.1684, 0.6375], ["N", 0.1683, 0.6663, 0.623], ["N", 0.3358, 0.0005, 0.6239], ["N", 0.1676, 0.1669, 0.6221], ["N", 0.3359, 0.4966, 0.6236], ["N", 0.4994, 0.8327, 0.6231], ["N", 0.5026, 0.3341, 0.6251], ["N", 0.6698, 0.6678, 0.6248], ["N", 0.8322, 0.9985, 0.625], ["N", 0.6685, 0.1691, 0.6235], ["N", 0.8355, 0.5015, 0.6239], ["N", 0.0003, 0.834, 0.6236], ["N", 0.0035, 0.3354, 0.6248], ["Ga", 0.1668, 0.6663, 0.579], ["Ga", 0.334, 0.9998, 0.5793], ["Ga", 0.1668, 0.167, 0.5785], ["Ga", 0.334, 0.4993, 0.5793], ["Ga", 0.5, 0.8335, 0.5792], ["Ga", 0.5009, 0.3341, 0.5798], ["Ga", 0.6674, 0.667, 0.5799], ["Ga", 0.8327, 0.9993, 0.5796], ["Ga", 0.6665, 0.1673, 0.5793], ["Ga", 0.8336, 0.5003, 0.5796], ["Ga", 0.9995, 0.8328, 0.5792], ["Ga", 0.0008, 0.3342, 0.5796], ["N", 0.0, 0.5, 0.5646], ["N", 0.1667, 0.8333, 0.5646], ["N", 0.0, 0.0, 0.5646], ["N", 0.1667, 0.3333, 0.5646], ["N", 0.3333, 0.6667, 0.5646], ["N", 0.3333, 0.1667, 0.5646], ["N", 0.5, 0.5, 0.5646], ["N", 0.6667, 0.8333, 0.5646], ["N", 0.5, 0.0, 0.5646], ["N", 0.6667, 0.3333, 0.5646], ["N", 0.8333, 0.6667, 0.5646], ["N", 0.8333, 0.1667, 0.5646], ["Ga", 0.0, 0.5, 0.52], ["Ga", 0.1667, 0.8333, 0.52], ["Ga", 0.0, 0.0, 0.52], ["Ga", 0.1667, 0.3333, 0.52], ["Ga", 0.3333, 0.6667, 0.52], ["Ga", 0.3333, 0.1667, 0.52], ["Ga", 0.5, 0.5, 0.52], ["Ga", 0.6667, 0.8333, 0.52], ["Ga", 0.5, 0.0, 0.52], ["Ga", 0.6667, 0.3333, 0.52], ["Ga", 0.8333, 0.6667, 0.52], ["Ga", 0.8333, 0.1667, 0.52], ["N", 0.1667, 0.6667, 0.5055], ["N", 0.3333, 1.0, 0.5055], ["N", 0.1667, 0.1667, 0.5055], ["N", 0.3333, 0.5, 0.5055], ["N", 0.5, 0.8333, 0.5055], ["N", 0.5, 0.3333, 0.5055], ["N", 0.6667, 0.6667, 0.5055], ["N", 0.8333, 1.0, 0.5055], ["N", 0.6667, 0.1667, 0.5055], ["N", 0.8333, 0.5, 0.5055], ["N", 0.0, 0.8333, 0.5055], ["N", 1.0, 0.3333, 0.5055], ["Ga", 0.1667, 0.6667, 0.461], ["Ga", 0.3333, 1.0, 0.461], ["Ga", 0.1667, 0.1667, 0.461], ["Ga", 0.3333, 0.5, 0.461], ["Ga", 0.5, 0.8333, 0.461], ["Ga", 0.5, 0.3333, 0.461], ["Ga", 0.6667, 0.6667, 0.461], ["Ga", 0.8333, 1.0, 0.461], ["Ga", 0.6667, 0.1667, 0.461], ["Ga", 0.8333, 0.5, 0.461], ["Ga", 0.0, 0.8333, 0.461], ["Ga", 1.0, 0.3333, 0.461], ["N", 0.0, 0.5, 0.4464], ["N", 0.1667, 0.8333, 0.4464], ["N", 0.0, 0.0, 0.4464], ["N", 0.1667, 0.3333, 0.4464], ["N", 0.3333, 0.6667, 0.4464], ["N", 0.3333, 0.1667, 0.4464], ["N", 0.5, 0.5, 0.4464], ["N", 0.6667, 0.8333, 0.4464], ["N", 0.5, 0.0, 0.4464], ["N", 0.6667, 0.3333, 0.4464], ["N", 0.8333, 0.6667, 0.4464], ["N", 0.8333, 0.1667, 0.4464], ["Ga", 0.0, 0.5, 0.4019], ["Ga", 0.1667, 0.8333, 0.4019], ["Ga", 0.0, 0.0, 0.4019], ["Ga", 0.1667, 0.3333, 0.4019], ["Ga", 0.3333, 0.6667, 0.4019], ["Ga", 0.3333, 0.1667, 0.4019], ["Ga", 0.5, 0.5, 0.4019], ["Ga", 0.6667, 0.8333, 0.4019], ["Ga", 0.5, 0.0, 0.4019], ["Ga", 0.6667, 0.3333, 0.4019], ["Ga", 0.8333, 0.6667, 0.4019], ["Ga", 0.8333, 0.1667, 0.4019], ["N", 0.1667, 0.6667, 0.3873], ["N", 0.3333, 1.0, 0.3873], ["N", 0.1667, 0.1667, 0.3873], ["N", 0.3333, 0.5, 0.3873], ["N", 0.5, 0.8333, 0.3873], ["N", 0.5, 0.3333, 0.3873], ["N", 0.6667, 0.6667, 0.3873], ["N", 0.8333, 1.0, 0.3873], ["N", 0.6667, 0.1667, 0.3873], ["N", 0.8333, 0.5, 0.3873], ["N", 0.0, 0.8333, 0.3873], ["N", 1.0, 0.3333, 0.3873], ["H", 0.3333, 1.0, 0.3641], ["H", 0.1667, 0.1667, 0.3641], ["H", 0.3333, 0.5, 0.3641], ["H", 0.5, 0.8333, 0.3641], ["H", 0.6667, 0.6667, 0.3641], ["H", 0.6667, 0.1667, 0.3641], ["H", 0.8333, 0.5, 0.3641], ["H", 0.0, 0.8333, 0.3641], ["H", 1.0, 0.3333, 0.3641], ["Ga", 0.9984, 0.4978, 0.0011], ["Ga", 0.1648, 0.8333, 0.9987], ["Ga", 0.002, 0.0014, 0.9986], ["Ga", 0.1658, 0.3319, 0.9998], ["Ga", 0.3313, 0.6637, 0.9986], ["Ga", 0.3336, 0.1676, 0.001], ["Ga", 0.4978, 0.5, 0.0002], ["Ga", 0.6665, 0.8358, 0.0014], ["Ga", 0.4995, 0.9992, 0.9983], ["Ga", 0.6626, 0.3331, 0.9996], ["Ga", 0.8306, 0.6684, 1.0], ["Ga", 0.8318, 0.1675, 0.0011], ["N", 0.1649, 0.6674, 0.0138], ["N", 0.3327, 0.9973, 0.0136], ["N", 0.1652, 0.1655, 0.0145], ["N", 0.3322, 0.4993, 0.0147], ["N", 0.4969, 0.8328, 0.0136], ["N", 0.4987, 0.3334, 0.015], ["N", 0.6662, 0.6678, 0.0148], ["N", 0.8372, 0.0032, 0.0146], ["N", 0.6613, 0.1656, 0.0144], ["N", 0.8321, 0.5015, 0.0139], ["N", 0.9986, 0.8335, 0.014], ["N", 0.9997, 0.334, 0.0153], ["Ga", 0.1668, 0.6672, 0.0585], ["Ga", 0.3335, 0.9992, 0.0584], ["Ga", 0.166, 0.1665, 0.0588], ["Ga", 0.3332, 0.5, 0.0588], ["Ga", 0.499, 0.8333, 0.0585], ["Ga", 0.5, 0.3335, 0.0591], ["Ga", 0.6667, 0.6666, 0.0591], ["Ga", 0.8348, 0.0009, 0.0589], ["Ga", 0.6653, 0.1663, 0.0587], ["Ga", 0.8331, 0.5003, 0.0588], ["Ga", 0.9999, 0.8336, 0.0586], ["Ga", 0.0004, 0.3335, 0.0592], ["N", 0.0, 0.5, 0.0736], ["N", 0.1667, 0.8333, 0.0736], ["N", 0.0, 0.0, 0.0736], ["N", 0.1667, 0.3333, 0.0736], ["N", 0.3333, 0.6667, 0.0736], ["N", 0.3333, 0.1667, 0.0736], ["N", 0.5, 0.5, 0.0736], ["N", 0.6667, 0.8333, 0.0736], ["N", 0.5, 0.0, 0.0736], ["N", 0.6667, 0.3333, 0.0736], ["N", 0.8333, 0.6667, 0.0736], ["N", 0.8333, 0.1667, 0.0736], ["Ga", 0.0, 0.5, 0.1181], ["Ga", 0.1667, 0.8333, 0.1181], ["Ga", 0.0, 0.0, 0.1181], ["Ga", 0.1667, 0.3333, 0.1181], ["Ga", 0.3333, 0.6667, 0.1181], ["Ga", 0.3333, 0.1667, 0.1181], ["Ga", 0.5, 0.5, 0.1181], ["Ga", 0.6667, 0.8333, 0.1181], ["Ga", 0.5, 0.0, 0.1181], ["Ga", 0.6667, 0.3333, 0.1181], ["Ga", 0.8333, 0.6667, 0.1181], ["Ga", 0.8333, 0.1667, 0.1181], ["N", 0.1667, 0.6667, 0.1327], ["N", 0.3333, 1.0, 0.1327], ["N", 0.1667, 0.1667, 0.1327], ["N", 0.3333, 0.5, 0.1327], ["N", 0.5, 0.8333, 0.1327], ["N", 0.5, 0.3333, 0.1327], ["N", 0.6667, 0.6667, 0.1327], ["N", 0.8333, 1.0, 0.1327], ["N", 0.6667, 0.1667, 0.1327], ["N", 0.8333, 0.5, 0.1327], ["N", 0.0, 0.8333, 0.1327], ["N", 1.0, 0.3333, 0.1327], ["Ga", 0.1667, 0.6667, 0.1772], ["Ga", 0.3333, 1.0, 0.1772], ["Ga", 0.1667, 0.1667, 0.1772], ["Ga", 0.3333, 0.5, 0.1772], ["Ga", 0.5, 0.8333, 0.1772], ["Ga", 0.5, 0.3333, 0.1772], ["Ga", 0.6667, 0.6667, 0.1772], ["Ga", 0.8333, 1.0, 0.1772], ["Ga", 0.6667, 0.1667, 0.1772], ["Ga", 0.8333, 0.5, 0.1772], ["Ga", 0.0, 0.8333, 0.1772], ["Ga", 1.0, 0.3333, 0.1772], ["N", 0.0, 0.5, 0.1918], ["N", 0.1667, 0.8333, 0.1918], ["N", 0.0, 0.0, 0.1918], ["N", 0.1667, 0.3333, 0.1918], ["N", 0.3333, 0.6667, 0.1918], ["N", 0.3333, 0.1667, 0.1918], ["N", 0.5, 0.5, 0.1918], ["N", 0.6667, 0.8333, 0.1918], ["N", 0.5, 0.0, 0.1918], ["N", 0.6667, 0.3333, 0.1918], ["N", 0.8333, 0.6667, 0.1918], ["N", 0.8333, 0.1667, 0.1918], ["Ga", 0.0, 0.5, 0.2363], ["Ga", 0.1667, 0.8333, 0.2363], ["Ga", 0.0, 0.0, 0.2363], ["Ga", 0.1667, 0.3333, 0.2363], ["Ga", 0.3333, 0.6667, 0.2363], ["Ga", 0.3333, 0.1667, 0.2363], ["Ga", 0.5, 0.5, 0.2363], ["Ga", 0.6667, 0.8333, 0.2363], ["Ga", 0.5, 0.0, 0.2363], ["Ga", 0.6667, 0.3333, 0.2363], ["Ga", 0.8333, 0.6667, 0.2363], ["Ga", 0.8333, 0.1667, 0.2363], ["N", 0.1667, 0.6667, 0.2509], ["N", 0.3333, 1.0, 0.2509], ["N", 0.1667, 0.1667, 0.2509], ["N", 0.3333, 0.5, 0.2509], ["N", 0.5, 0.8333, 0.2509], ["N", 0.5, 0.3333, 0.2509], ["N", 0.6667, 0.6667, 0.2509], ["N", 0.8333, 1.0, 0.2509], ["N", 0.6667, 0.1667, 0.2509], ["N", 0.8333, 0.5, 0.2509], ["N", 0.0, 0.8333, 0.2509], ["N", 1.0, 0.3333, 0.2509], ["H", 0.3333, 1.0, 0.2741], ["H", 0.1667, 0.1667, 0.2741], ["H", 0.3333, 0.5, 0.2741], ["H", 0.5, 0.8333, 0.2741], ["H", 0.6667, 0.6667, 0.2741], ["H", 0.6667, 0.1667, 0.2741], ["H", 0.8333, 0.5, 0.2741], ["H", 0.0, 0.8333, 0.2741], ["H", 1.0, 0.3333, 0.2741], ["O", 0.619, 0.1494, 0.9088], ["O", 0.3196, 0.1501, 0.9599], ["O", 0.9954, 0.8963, 0.8473], ["O", 0.636, 0.826, 0.6817], ["P", 0.5617, 0.3524, 0.777], ["O", 0.1265, 0.6265, 0.9059], ["O", 0.3017, 0.6363, 0.9579], ["Hf", 0.0269, 0.6902, 0.7082], ["O", 0.5168, 0.5025, 0.9593], ["O", 0.5576, 0.9677, 0.7951], ["P", 0.494, 0.9971, 0.9205], ["O", 0.8504, 0.5061, 0.7286], ["O", 0.4747, 0.5537, 0.8613], ["O", 0.0355, 0.0295, 0.6791], ["O", 0.0487, 0.4752, 0.8369], ["O", 0.6975, 0.8419, 0.8445], ["O", 0.3806, 0.7455, 0.8494], ["Hf", 0.8644, 0.3481, 0.7087], ["O", 0.8597, 0.1039, 0.7927], ["O", 0.8216, 0.4956, 0.913], ["O", 0.7133, 0.1613, 0.7346], ["Hf", 0.2514, 0.1814, 0.8124], ["O", 0.3339, 0.6326, 0.6774], ["O", 0.6811, 0.4725, 0.795], ["O", 0.691, 0.8585, 0.9607], ["O", 0.9453, 0.8185, 0.7411], ["O", 0.2086, 0.8631, 0.7403], ["O", 0.2774, 0.7674, 0.7819], ["O", 0.5047, 0.3568, 0.8996], ["O", 0.7162, 0.3553, 0.8498], ["Hf", 0.6417, 0.5007, 0.9298], ["O", 0.0613, 0.0201, 0.7953], ["O", 0.4935, 0.052, 0.8495], ["O", 0.3625, 0.0037, 0.9102], ["O", 0.8586, 0.3343, 0.798], ["Hf", 0.6802, 0.5043, 0.7072], ["O", 0.011, 0.9828, 0.9553], ["O", 0.6729, 0.3563, 0.9577], ["O", 0.8469, 0.6599, 0.6823], ["P", 0.1699, 0.1577, 0.6906], ["Hf", 0.0062, 0.1719, 0.8884], ["O", 0.2433, 0.4779, 0.8914], ["Hf", 0.0991, 0.8658, 0.78], ["O", 0.1417, 0.8301, 0.9559], ["O", 0.1567, 0.3018, 0.7868], ["O", 0.9205, 0.1302, 0.8466], ["O", 0.1542, 0.7859, 0.8548], ["O", 0.1599, 0.6305, 0.7328], ["Hf", 0.1913, 0.6101, 0.8654], ["O", 0.3514, 0.5067, 0.7359], ["O", 0.1789, 0.2774, 0.8444], ["O", 0.1715, 0.2954, 0.6807], ["Hf", 0.1765, 0.3389, 0.7421], ["O", 0.9968, 0.5074, 0.681], ["O", 0.1517, 0.3306, 0.9586], ["O", 0.8168, 0.1897, 0.9609], ["O", 0.5681, 0.3857, 0.7432], ["Hf", 0.548, 0.2266, 0.8698], ["O", 0.4141, 0.319, 0.7875], ["P", 0.8018, 0.8157, 0.7464], ["O", 0.8261, 0.1714, 0.6802], ["O", 0.4199, 0.8053, 0.7328], ["Hf", 0.393, 0.9055, 0.8203], ["O", 0.5716, 0.221, 0.7823], ["O", 0.1476, 0.8104, 0.6779], ["O", 0.0198, 0.814, 0.8988], ["Hf", 0.5613, 0.7468, 0.8752], ["Hf", 0.8022, 0.306, 0.9317], ["O", 0.1831, 0.1703, 0.9018], ["Hf", 0.1967, 0.0263, 0.9315], ["O", 0.3019, 0.1603, 0.6789], ["Hf", 0.6747, 0.0083, 0.703], ["Hf", 0.8174, 0.8527, 0.9338], ["Hf", 0.3459, 0.3656, 0.876], ["Hf", 0.862, 0.9483, 0.8181], ["O", 0.5136, 0.8851, 0.9045], ["O", 0.9665, 0.3126, 0.9069], ["O", 0.5281, 0.523, 0.6823], ["P", 0.0157, 0.7843, 0.863], ["O", 0.3861, 0.2356, 0.8484], ["O", 0.5297, 0.0081, 0.6795], ["O", 0.8959, 0.6373, 0.8564], ["O", 0.8605, 0.9971, 0.9027], ["O", 0.0056, 0.3375, 0.7337], ["Hf", 0.1648, 0.4816, 0.9345], ["Hf", 0.9955, 0.6577, 0.9315], ["O", 0.6825, 0.6783, 0.7324], ["O", 0.7904, 0.9372, 0.733], ["Hf", 0.706, 0.145, 0.7794], ["O", 0.6887, 0.3541, 0.6818], ["O", 0.9929, 0.4938, 0.957], ["P", 0.2764, 0.7661, 0.7467], ["O", 0.5003, 0.9934, 0.955], ["O", 0.6686, 0.6904, 0.907], ["O", 0.2755, 0.0001, 0.8053], ["Hf", 0.8523, 0.4981, 0.8197], ["O", 0.1721, 0.1641, 0.7256], ["Hf", 0.0078, 0.288, 0.8156], ["O", 0.9838, 0.6851, 0.7975], ["O", 0.8318, 0.6777, 0.9551], ["O", 0.7867, 0.8164, 0.7814], ["Hf", 0.4671, 0.6524, 0.7064]]}, "definitions": "The barrier for holes is the channel's valence edge less the insulator's, and that for electrons is the insulator's conduction edge less the channel's. By our own rule, the glass's valence edge passes over one filled level for every 20 anions, which in oxides usually puts it 0.2 to 0.7 eV under the highest, and with nitrogen can put it further. Its conduction edge passes over up to as many empty levels that are spread over fewer than ten atoms.", "run_times": ["r²SCAN and HSE06 on the channel's crystal (4 atoms): 11 s on 16 vCPUs (Intel Xeon).", "melt, quench and vibrations of the glass with PET-MAD, 6 runs (93 atoms): 1,009 to 1,897 s each on 4 vCPUs (AMD EPYC, Intel Xeon).", "r²SCAN relaxation of the glass in the DFT code, 6 runs (93 atoms): 113 to 845 s each on 16 vCPUs (AMD EPYC).", "levels of the glass in the DFT code, once with HSE06 and twice with dielectric-dependent PBE0, 6 runs (93 atoms): 370 to 1,429 s each on 16 vCPUs (AMD EPYC, Intel Xeon).", "melt and quench of the insulator on the channel with PET-MAD, 10 runs (270 atoms): 694 to 1,457 s each on 16 vCPUs (AMD EPYC, Intel Xeon).", "r²SCAN relaxation of the stack in the DFT code, 10 runs (360 atoms): 513 to 949 s each on 16 vCPUs (Intel Xeon)."]}